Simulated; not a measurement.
{"formula": "BiCuOS", "space_group": "P4/nmm", "property": "Seebeck coefficient against doping and temperature", "of": {"carriers": "electrons"}, "method": {"name": "Boltzmann equation at a constant relaxation time, on r²SCAN's bands with spin–orbit coupling", "program": "The DFT code and BoltzTraP2 26.3.1", "known_error": "In our tests on 18 doped crystals with gaps under 1 eV in r²SCAN, it missed 76 measured coefficients by 24 μV/K in the median, and nine in ten by under 100. Our checks add no k-points between the lines that a note describes, so a value can occasionally be off by several times what they show, above all where many bands cross near an edge, as in a supercell."}, "notes": ["The undoped values hang on the gap, and the coefficient above all on the assumption that electrons and holes have the same relaxation time. At 300 K they hold only for a perfect crystal, since a real one's defects can outnumber so few carriers.", "Each mass is that of one parabolic band with as many electrons and the same conductivity or Seebeck coefficient. Those are of the electrons alone, and count the undoped crystal's own among them.", "The values without an axis are for grains of all orientations side by side.", "While one sign of carrier conducts, the coefficient depends on how the relaxation time changes with energy, and not on its length. The second set of values has scattering in proportion to the density of states, which in doped crystals missed measurements by more, nearly always falling short, and sometimes had the wrong sign.", "Doping only moves the Fermi level in the static crystal's bands, which is crude at 10²¹ per cm³. Phonon drag and polarons are left out, and whether the crystal can be so doped or so heated isn't calculated.", "The remaining notes are on the crystal's structure and ground state.", "The ground state's two gaps alone don't show whether spin–orbit coupling has inverted the bands.", "r²SCAN puts Cu's and Ag's filled d levels too high, so such a compound's gap is typically 0.6 to 1.1 eV too narrow, and can close.", "With spin–orbit coupling a gap in r²SCAN is usually too narrow, unless the bands are inverted, so it needn't be nearer the real one than the gap without."], "caution": "Some of these results are doubtful; see the notes after them.", "structure": {"origin_choice": 2, "cell": {"a": 3.858, "c": 8.624}, "sites": [["Bi", "2c", 0.25, 0.25, 0.3525], ["Cu", "2a", 0.75, 0.25, 0], ["O", "2b", 0.75, 0.25, 0.5], ["S", "2c", 0.25, 0.25, 0.8353]], "relaxed_in": "r²SCAN", "starting_structure": "a calculated one, made by putting other elements into a structure from the Materials Project or the Crystallography Open Database and relaxing it with the learned potential PET-OMat"}, "values": {"net_doping_per_cm3": [1e+18, 1e+19, 1e+20, 1e+21], "seebeck_coefficient_microvolt_per_K": {"300 K": [-324, -148, -67, null], "600 K": [-214, -240, -128, null], "900 K": [-155, -188, -186, -105]}, "seebeck_coefficient_with_scattering_by_density_of_states_microvolt_per_K": {"300 K": [-266, -94, -1, null], "600 K": [-261, -164, -34, null], "900 K": [-180, -163, -71, -9]}, "seebeck_coefficient_by_axis_microvolt_per_K": {"a": {"300 K": [-327, -152, -76, null], "600 K": [-206, -250, -137, null], "900 K": [-151, -189, -190, -97]}, "c": {"300 K": [-314, -136, -13, null], "600 K": [-247, -202, -66, null], "900 K": [-172, -182, -154, -153]}}, "conductivity_over_relaxation_time_1e18_per_ohm_m_s": {"300 K": [0.097, 0.9, 6.4, null], "600 K": [0.27, 0.81, 6.1, null], "900 K": [1.4, 1.6, 5.9, 46]}, "conductivity_over_relaxation_time_by_axis_1e18_per_ohm_m_s": {"a": {"300 K": [0.11, 1.0, 8.2, null], "600 K": [0.33, 0.96, 8.0, null], "900 K": [1.8, 2.1, 7.7, 58]}, "c": {"300 K": [0.076, 0.68, 2.8, null], "600 K": [0.17, 0.51, 2.4, null], "900 K": [0.63, 0.76, 2.3, 20]}}, "undoped_seebeck_coefficient_microvolt_per_K": {"300 K": -300, "600 K": -176, "900 K": -150}, "undoped_seebeck_coefficient_with_scattering_by_density_of_states_microvolt_per_K": {"300 K": -593, "600 K": -276, "900 K": -182}, "undoped_seebeck_coefficient_by_axis_microvolt_per_K": {"a": {"300 K": -246, "600 K": -162, "900 K": -146}, "c": {"300 K": -482, "600 K": -236, "900 K": -170}}, "undoped_conductivity_over_relaxation_time_1e18_per_ohm_m_s": {"300 K": 0.0024, "600 K": 0.24, "900 K": 1.4}, "undoped_conductivity_over_relaxation_time_by_axis_1e18_per_ohm_m_s": {"a": {"300 K": 0.0028, "600 K": 0.29, "900 K": 1.7}, "c": {"300 K": 0.0017, "600 K": 0.14, "900 K": 0.62}}, "undoped_carriers_of_each_sign_per_cm3": {"300 K": 1.9e+16, "600 K": 2.5e+18, "900 K": 1.7e+19}, "fermi_level_above_the_conduction_band_bottom_eV": {"300 K": [-0.03, 0.05, 0.21, null], "600 K": [-0.07, 0.0, 0.18, null], "900 K": [-0.03, -0.01, 0.15, 0.48]}, "conductivity_mass_in_electron_masses": {"300 K": [0.29, 0.31, 0.44, null], "600 K": [0.36, 0.37, 0.46, null], "900 K": [0.43, 0.44, 0.49, 0.62]}, "seebeck_mass_in_electron_masses": {"300 K": [0.27, 0.28, 0.49, null], "600 K": [0.34, 0.35, 0.53, null], "900 K": [0.5, 0.51, 0.64, 1.3]}, "highest_power_factor_over_relaxation_time_1e10_W_per_m_K2_s": {"300 K": 8.1, "600 K": 28, "900 K": 50}, "doping_at_that_power_factor_per_cm3": {"300 K": 9e+20, "600 K": 1e+21, "900 K": 1e+21}, "seebeck_coefficient_at_that_power_factor_microvolt_per_K": {"300 K": -43, "600 K": -77, "900 K": -105}, "with_a_coefficient_of_at_least_100_microvolt_per_K": {"highest_power_factor_over_relaxation_time_1e10_W_per_m_K2_s": {"300 K": 2.0, "600 K": 14}, "doping_at_that_power_factor_per_cm3": {"300 K": 2e+19, "600 K": 3e+20}, "seebeck_coefficient_at_that_power_factor_microvolt_per_K": {"300 K": -119, "600 K": -100}}, "gap_of_these_bands_eV": 0.37}, "ground_state": {"method": "r²SCAN", "program": "dft", "energy_above_hull_meV_per_atom": 0, "magnetic_order": "none"}, "notes_on_the_results": {"notes": ["The undoped crystal's own electrons and holes change the coefficient by 10 μV/K or more up to 10¹⁹ per cm³ at 600 K and up to 10¹⁹ at 900 K, and the second set's often at heavier doping and lower temperature too. Those values hang on the gap, and on giving electrons and holes the same relaxation time. r²SCAN usually makes a gap too narrow. HSE06 gives these bands a gap of 0.97 eV.", "The bands have a gap of 0.37 eV, against a gap of 0.76 eV without spin–orbit coupling.", "Within 0.3 eV of their bottom, the conduction bands have minima at Z (one valley) and at Γ (one valley, 0.20 eV higher). Valleys with a barrier of under 15 meV between them count as one. Where two bands cross, the interpolation can make the crossing look like a valley.", "The sums count the calculated bands' states within 1.2 eV of the band edges, with BoltzTraP2's limit on the Fermi function's argument (fd._FD_XMAX) set to 60. For the second set, our script finds the mean squared velocity at each energy in bins of 0.005 meV, on up to eight randomly shifted k-meshes.", "BoltzTraP2 interpolated the bands from 629 k-points that symmetry leaves distinct, and misses further points near the edges by about 1 meV. The crystal's lattice planes lie up to 8.6 Å apart, so each k-point near a band edge was put on a line of 12 across the zone, at right angles to those planes. As a check, the sums were repeated with lines of half as many, and with a Fourier series that is smoother from one line to the next, each time with other random shifts. That changes the given tables of Seebeck coefficients and conductivities by 1% or less, with a coefficient's size taken as at least 86 μV/K and at most 500.", "A null Seebeck coefficient at one doping is where the Fermi level would lie over 0.5 eV beyond the gap, which wasn't calculated.", "The highest power factor is sought among the dopings of 10¹⁷ to 10²¹ per cm³ that give the coefficient the carriers' own sign, and leave the Fermi level within 0.5 eV of the gap. At 300, 600 and 900 K it is still rising at one of those limits. At 300 and 600 K its coefficient is under 100 μV/K in size, so the carriers' own conduction of heat would leave a poor thermoelectric."]}, "run_times": {"this_property": ["r²SCAN+SOC single point with band energies, 3 runs (8 atoms, 144 k-points): from 14 s (bands at 40 k-points) to 24 s (bands at 102 k-points) on 16 vCPUs (Intel Xeon), summing to 57 s.", "r²SCAN+SOC single point with band energies, 2 runs (8 atoms, 144 k-points): 54 s (bands at 189 k-points) and 3.8 min (bands at 188 k-points) on 4 vCPUs (Intel Xeon).", "BoltzTraP2, band interpolation and Boltzmann transport, 3 runs (8 atoms, 6 bands): from 12 s (629 irreducible k-points) to 15 s (465 irreducible k-points) on 4 vCPUs (AMD EPYC), summing to 42 s.", "BoltzTraP2, band interpolation and search for valleys (8 atoms, 6 bands, 258 irreducible k-points): 3 s on 4 vCPUs (AMD EPYC).", "Together these used 37 vCPU-minutes."]}}